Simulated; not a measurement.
{"formula": "Ta2S", "space_group": "Pbcm", "property": "band gap", "method": {"name": "HSE06, without phonons or spin–orbit coupling, but for the values that name the coupling", "program": "dft", "known_error": "In our tests HSE06 closed several narrow gaps, of up to 0.3 eV, and an optical one of 0.75 eV. A zero can also be false where the real crystal has a lower symmetry."}, "notes": ["The calculation keeps the crystal's symmetry, so it could miss a gap that needs orbitals or charges to order, or atoms to pair."], "values": {"band_gap_eV": 0.0, "band_gap_with_spin_orbit_eV": 0.0}, "structure": {"cell": {"a": 7.387, "b": 5.616, "c": 15.252}, "sites": [["Ta", "4d", 0.0088, 0.1329, 0.25], ["Ta", "4d", 0.3498, 0.8718, 0.25], ["Ta", "8e", 0.0956, 0.6045, 0.5908], ["Ta", "8e", 0.2822, 0.1043, 0.6544], ["S", "4c", 0.1778, 0.25, 0], ["S", "8e", 0.4126, 0.7334, 0.5982]], "relaxed_in": "r²SCAN", "starting_structure": "a measured one from the Crystallography Open Database"}, "ground_state": {"method": "r²SCAN", "program": "dft", "energy_above_hull_meV_per_atom": 27, "band_gap_eV": 0.0, "band_gap_with_spin_orbit_eV": 0.0, "magnetic_order": "none"}, "notes_on_the_results": {"notes": ["When HSE06 is made self-consistent with spin–orbit coupling, there is still no gap.", "The remaining notes are on the crystal's structure and ground state.", "An estimate puts this formula's other structure higher. It rests on a stored DFT result in the DFT code's r²SCAN+rVV10, shifted by a fit to the scale of the DFT code's r²SCAN. Only the shift depends on a structure that a learned potential relaxed."]}, "run_times": {"this_property": ["HSE06 single point with band energies (36 atoms, 30 k-points, bands at 10 k-points): 9.2 min on 32 vCPUs (AMD EPYC).", "HSE06 single point (36 atoms, 30 k-points): 4.7 min on 32 vCPUs (AMD EPYC).", "r²SCAN+SOC single point with band energies (36 atoms, 48 k-points, with a search for the band edges over many further k-points): 61 s on 16 vCPUs (AMD EPYC).", "HSE06+SOC single point with band energies (36 atoms, 30 k-points, bands at 4 k-points): 12 h on 8 vCPUs (Intel Xeon).", "Together these used 102 vCPU-hours."]}}